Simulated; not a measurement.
{"formula": "HgGaSeBr", "space_group": "P3m1", "property": "Bader charges", "method": {"name": "r²SCAN+rVV10, with Bader's analysis of the density", "program": "our DFT code", "known_error": "In our tests on over 100 crystals, our DFT code's and VASP's mean charges of an element differed by 0.01 e in the median, and by about 0.3 e at most, in perchlorates, where our DFT code's match a calculation with all the electrons."}, "notes": ["A Bader charge is not an oxidation state: in a salt it's usually smaller, and in an alloy it also counts how the atoms share the space.", "Our own script averages the atoms' charges, and gives any maximum of the density on a bond between two like atoms of a non-metal or metalloid to those atoms.", "The values leave out spin–orbit coupling.", "The remaining notes are on the crystal's structure and ground state.", "The gap in r²SCAN+rVV10 is typically 20 to 30% too narrow, by our tests."], "caution": "The crystal's structure or ground state is in some doubt; see the notes after the results.", "values": {"mean_charges_e": {"Hg": 0.02, "Ga": 1.15, "Se": -0.7, "Br": -0.47}, "mean_basin_volumes_Å3": {"Hg": 37.2, "Ga": 13.9, "Se": 30.2, "Br": 33.6}}, "structure": {"cell": {"a": 3.778, "c": 9.298}, "sites": [["Hg", "1a", 0, 0, 0], ["Ga", "1b", "1/3", "2/3", 0.4458], ["Se", "1c", "2/3", "1/3", 0.3266], ["Br", "1b", "1/3", "2/3", 0.6902]], "relaxed_in": "r²SCAN+rVV10", "starting_structure": "a calculated one from the Alexandria database"}, "ground_state": {"method": "r²SCAN+rVV10", "program": "our DFT code", "energy_above_hull_meV_per_atom": 69, "magnetic_order": "none"}, "notes_on_the_results": {"notes": ["The remaining notes are on the crystal's structure and ground state.", "The crystal's relaxation moved far from the starting structure.", "The crystal's relaxation began in space group Cm with 4 atoms in the primitive cell, and ended within 0.03 Å of the higher symmetry of space group P3m1."]}, "run_times": {"this_property": ["Our DFT code, r²SCAN+rVV10 single point with Bader charges (4 atoms, 320 k-points): 19 s on 4 vCPUs (Intel Xeon)."]}}